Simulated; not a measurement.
{"material": "amorphous Ge₄₇Sb₁₉Se₃₄", "nominal_atomic_percent": {"Ge": 47.0, "Sb": 19.0, "Se": 34.0}, "how_its_cells_were_made": "A learned potential (a NEP) cooled 6 melts of about 100 atoms (starting temperature 1200 K) at 0.7 K/ps, under 0.3 GPa, and another, PET-MAD, annealed them. VASP, in r²SCAN+rVV10 without spin, then relaxed each glass's atoms and volume at 0 K. The melts were cooled under a load, which was chosen to bring six trial glasses near their measured densities. So fast a quench leaves more disorder than a real glass has, and the composition may really crystallise or unmix.", "cell": "Number 5 of 6. One cell's values scatter about the glass's.", "atoms_in_the_cell": {"Ge": 46, "Sb": 18, "Se": 33}, "structure": {"method": "A learned potential's quench, last relaxed in r²SCAN+rVV10 by our DFT code.", "cubic_cell_side_angstrom": 13.744, "positions_angstrom": {"Ge": [[7.58, 0.99, 3.73], [0.09, 13.07, 12.59], [11.87, 3.1, 7.09], [13.36, 6.79, 9.43], [4.38, 8.19, 3.77], [0.22, 4.44, 3.6], [12.65, 5.47, 7.42], [9.73, 11.01, 2.37], [6.79, 2.88, 11.28], [4.88, 8.57, 6.14], [4.55, 3.99, 9.3], [5.25, 4.58, 1.27], [13.47, 7.68, 12.72], [11.24, 10.13, 7.79], [0.49, 5.93, 5.56], [9.61, 1.11, 13.31], [2.78, 5.29, 6.25], [0.0, 9.85, 7.34], [8.51, 12.79, 12.43], [0.51, 8.36, 5.38], [1.6, 6.15, 12.29], [13.62, 3.54, 1.26], [2.98, 1.53, 6.52], [5.16, 6.44, 9.22], [7.94, 9.17, 2.71], [10.92, 11.76, 12.13], [2.64, 11.33, 5.06], [7.24, 7.9, 6.7], [12.64, 12.99, 8.52], [11.59, 7.12, 11.16], [9.8, 1.65, 6.48], [11.02, 1.8, 11.39], [0.07, 7.68, 1.38], [5.06, 4.86, 5.41], [6.02, 2.23, 8.18], [9.77, 11.97, 6.82], [5.64, 6.04, 3.29], [12.07, 8.49, 4.36], [10.88, 1.16, 1.66], [2.16, 9.28, 3.81], [6.85, 9.57, 12.91], [2.9, 10.54, 12.68], [9.95, 5.35, 11.94], [6.47, 6.38, 13.61], [1.19, 1.63, 10.03], [9.61, 13.45, 3.12]], "Sb": [[8.07, 0.14, 7.91], [8.03, 6.96, 4.15], [10.25, 3.73, 2.25], [10.55, 9.56, 10.43], [0.26, 10.09, 11.81], [4.53, 8.35, 0.1], [6.46, 13.08, 5.58], [10.14, 8.33, 6.13], [6.08, 1.92, 1.6], [11.28, 13.49, 5.24], [13.51, 0.84, 1.55], [1.36, 8.93, 9.43], [3.97, 13.5, 11.12], [8.1, 3.24, 0.09], [0.85, 0.88, 4.3], [2.35, 4.34, 0.36], [7.64, 9.06, 10.34], [7.49, 6.22, 11.02]], "Se": [[13.39, 1.94, 11.98], [3.25, 7.27, 7.54], [7.01, 11.74, 0.26], [0.91, 12.83, 10.08], [4.3, 3.12, 11.56], [10.89, 10.28, 0.36], [2.48, 3.59, 7.95], [0.94, 5.01, 10.35], [6.6, 5.51, 7.2], [4.32, 10.99, 10.68], [10.68, 0.06, 9.78], [3.12, 13.2, 3.7], [2.26, 3.06, 3.74], [11.81, 7.01, 2.53], [6.7, 0.33, 11.22], [2.53, 12.97, 13.47], [8.31, 8.01, 0.52], [3.56, 7.39, 11.56], [11.71, 10.75, 3.77], [5.66, 10.01, 2.74], [5.19, 2.46, 5.71], [10.36, 3.72, 10.14], [8.6, 2.92, 4.78], [13.57, 1.49, 7.85], [0.72, 11.94, 6.38], [4.38, 0.35, 8.24], [0.97, 9.86, 1.82], [10.34, 5.92, 7.01], [11.71, 4.53, 0.17], [8.07, 10.99, 5.38], [2.0, 6.32, 2.08], [4.25, 10.77, 6.75], [12.35, 2.91, 4.69]]}}, "density": {"method": "The volume that VASP's r²SCAN+rVV10 gave after the learned potential's quench.", "known_error": "It was about 4% under the measured density in 32 chalcogenide glasses and films.", "g_per_cm3": 5.21}, "thermal_conductivity": {"method": "Calculated by the harmonic theory of Allen and Feldman, in r²SCAN+rVV10 without spin, by our plane-wave PAW DFT code. That relaxed the cell's atoms again at its volume, to 0.003 eV/Å, and found its force constants by perturbation theory, at 300 eV and Γ. They were interpolated to 4×4×4 wavevectors. The long-ranged forces of the Born charges are left out in this cell, and the levels there are smeared by 0.05 eV. A mode's diffusivity sums its couplings to the others by the heat flux, and we gave that sum's delta function a Gaussian's standard deviation of 0.44 meV, which is four spacings of the lower half of the modes. The modes have Bose–Einstein statistics, and the structure is frozen at every temperature. Anharmonicity, the long free paths of sound waves, any electrons' heat and a film's interfaces are left out.", "known_error": "It usually reads low, and it failed its check on changes. For about 35 chalcogenide glasses and films at room temperature, it gave a median of about 0.75 of the measured value, and 0.6 to 1.15 for eight in ten. Most bulk selenides read about 0.7, as did Ge₂Sb₂Te₅, the best-measured film, while one laboratory's films and two Te-rich glasses mostly read high. It followed the changes among bulk Ge–Ga–Se glasses, but among like tellurides it did worse than assuming none. Other temperatures are unchecked, and many such glasses soften or crystallise below 600 K.", "at_300_k_w_per_m_k": 0.201, "along_x_y_and_z_at_300_k_w_per_m_k": [0.194, 0.204, 0.207], "by_temperature_w_per_m_k": {"100 K": 0.18, "150 K": 0.192, "200 K": 0.197, "250 K": 0.2, "300 K": 0.201, "400 K": 0.203, "500 K": 0.204, "600 K": 0.204}, "notes_on_the_results": {"cautions": ["Its response to a field was very uneven, or off by over 10% by the program's estimate, so it was run again without the field."]}}, "run_times": ["r²SCAN+rVV10 relaxation, perturbation theory with a field and Allen–Feldman sums in our DFT code (97 atoms): 809 s on 16 vCPUs (AMD EPYC).", "r²SCAN+rVV10 relaxation, perturbation theory and Allen–Feldman sums in our DFT code (97 atoms): 689 s on 16 vCPUs (AMD EPYC)."]}